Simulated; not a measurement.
{"material": "amorphous SiO₂/largely crystalline HfO₂ with an oxide layer of 50% Mg and 50% Sc, at 10.9×10¹⁴ cations/cm²", "family": "thinner and thicker dipole layers between amorphous silica and largely crystalline hafnia", "design": {"dopant": "Sc", "codopant": "Mg", "share": 50, "cations": 12}, "added_cations_1e14_per_cm2": {"Mg": 5.44, "Sc": 5.44}, "method": "Learned potentials made this structure. NEP89 quenched the two films, and PET-MAD relaxed them, and then, with every mass set to 25 u, melted the middle of the stack at 5000 K, held it at 3200 K for 4.5 ps, cooled it to 1400 K in 9 ps and then to 100 K, and relaxed it. r²SCAN at 500 eV (PAW, Γ point, dipole correction) then relaxed it for up to 12 steps, towards 0.12 eV/Å. Atoms tagged 0 stayed where the potentials put them, and those tagged 2 moved as one body. The undoped stacks' and crystalline oxides' values were calculated beforehand in the DFT code, with the same PAW files. A threshold shift is the vacuum step of a blank, which is the same stack with a layer of HfO₂, less this stack's. The blank's layer has as many cations as this one. What HSE06 adds to the blank is taken from a blank with eight. No cell was tested for whether bonds still join the silica to the hafnia.", "check_against_measurements": "At this dose the method failed its check. With La, Al and Y, mean shifts from the blank were 0.37 V off, where predicting no shift gives 0.29, though the three came out in the measured order. From the stack with no layer, which wasn't the check's zero, they were 0.20 V off. The measured values were interpolated or scaled from other doses, and the other elements and quantities are unchecked at this one. Measured with Mg alone, in other stacks: −0.2 V (Ritzenthaler et al., ICICDT 2015) and −0.5 V (Sato et al., VLSI Symposium 2008), both at unknown doses. Measured with Sc alone, in other stacks: −0.05 V for a whole film of its oxide, with fixed charge taken out (Adachi et al., ECS Transactions 11(4), 157, 2007).", "limits": "There is no silicon channel, gate metal or fixed charge, and the layer was put at the interface by hand. The potentials have no explicit long-range electrostatics. PET-MAD's energies favour large dipoles more than r²SCAN's do, so it probably exaggerates differences between layers. The slab's free faces can set its gap. The melt's height is fixed by an assumed volume for each oxide, which the added thickness mostly repeats.", "note": "This is one small glass. Its step scatters from glass to glass by 0.6 to 1.2 V, depending on the layer, so only the mean of many is a prediction. A state's shares are as the DFT code divides it among the atoms, and another division would give other shares.", "zero_of_the_shifts": "The blank only adds HfO₂ to HfO₂, which should shift nothing, yet its vacuum step lies 0.41 ± 0.05 V from that of the stack with no layer, for an unknown cause. So the zero of these shifts is unsure by about that much, and those from the blank were mostly more negative than the measured ones.", "threshold_shift_of_all_cells_V": {"mean": -0.558, "standard_error": 0.078, "cells": 127, "mean_from_the_stack_with_no_layer": -0.146}, "r2SCAN": {"vacuum_step_hafnia_less_silica_eV": -2.116, "slab_gap_eV": 3.374, "highest_filled_state_shares": {"O": 0.95, "Si": 0.04, "Hf": 0.0, "Sc": 0.0, "Mg": 0.01}, "lowest_empty_state_shares": {"O": 0.38, "Si": 0.0, "Hf": 0.46, "Sc": 0.16, "Mg": 0.0}, "threshold_shift_V": 0.172, "largest_force_left_eV_per_angstrom": 0.041, "dopants": {"Mg": {"effective_coordination_number": 3.95, "oxygen_bond_angstrom": 1.993, "share_of_its_oxygens_on_Si": 0.43, "share_of_its_oxygens_on_Hf": 0.62}, "Sc": {"effective_coordination_number": 5.32, "oxygen_bond_angstrom": 2.099, "share_of_its_oxygens_on_Si": 0.19, "share_of_its_oxygens_on_Hf": 0.77}}, "Si_O_Si_bridges": 43, "oxygens_on_one_Si": 10, "O_O_bonds": 0}, "structure_from_the_learned_potentials": {"cell_angstrom": [10.5, 10.5, 29.0], "elements": "O O O O O Si Si O O O O O O O Si O O Si O O O Si Si Si Si O O Si O O O Si O Si O O O O O O O Si O O O Si O Si O O Si Si O O Si O Si O O Si Si O O O Si O Si O O Si O Si Hf Hf Hf Hf Hf O O O O Hf O O Hf O Hf Hf Hf O O O O Hf O Hf O O O O O O O O O O O O O O O Hf Hf O Hf O Hf O O O Hf O Hf O O O O Hf O Hf O Hf Hf Hf O O O O O O O O O Hf Sc Sc O O O Mg O Sc O Sc O Mg O O Mg O O O O Sc Mg O O Sc Mg O Mg", "tags": "111011110011111000011110100010110000011011011000010000010010110001100001212121212122212122111222111222212211211212212212111122111111212212212211111111111111111111111111111", "positions_angstrom": [[2.608, 6.978, 13.236], [2.378, 7.71, 10.593], [1.912, 4.218, 10.031], [6.349, 4.383, 5.802], [6.829, 9.087, 9.091], [3.21, 6.834, 11.746], [2.38, 3.967, 11.557], [4.7, 7.503, 11.535], [3.03, 7.819, 6.154], [0.044, 4.913, 8.532], [2.646, 10.419, 10.235], [7.641, 1.094, 11.154], [7.173, 8.176, 11.47], [6.557, 3.077, 9.917], [1.509, 10.335, 14.1], [4.617, 9.996, 6.323], [5.6, 1.878, 5.808], [1.66, 4.864, 8.589], [2.139, 3.711, 7.556], [1.264, 10.065, 12.504], [8.198, 3.677, 12.015], [7.875, 2.62, 10.775], [2.492, 8.958, 9.505], [7.954, 4.515, 6.066], [6.129, 6.939, 11.046], [3.749, 8.804, 8.503], [10.024, 2.492, 7.488], [2.183, 3.877, 5.936], [9.152, 2.98, 9.823], [4.959, 3.397, 7.882], [9.767, 1.076, 12.916], [10.3, 10.455, 11.856], [3.728, 3.622, 5.506], [8.817, 10.15, 6.202], [9.662, 0.844, 5.471], [1.021, 2.878, 5.34], [1.15, 9.013, 8.501], [4.677, 0.28, 11.815], [6.353, 6.563, 9.484], [2.187, 6.271, 7.994], [9.497, 8.284, 9.876], [3.513, 1.084, 10.998], [5.723, 0.973, 8.281], [9.012, 6.382, 11.74], [9.346, 9.156, 12.307], [6.803, 7.678, 8.353], [1.872, 5.429, 5.527], [10.202, 9.527, 8.985], [5.679, 7.827, 7.184], [6.642, 8.696, 17.862], [5.149, 3.364, 6.254], [10.038, 2.383, 5.86], [9.385, 9.998, 7.704], [8.171, 4.303, 7.682], [5.798, 0.552, 6.699], [4.143, 2.052, 9.891], [9.48, 3.697, 8.43], [8.848, 3.365, 5.32], [8.038, 5.368, 14.005], [4.233, 8.568, 6.989], [7.983, 5.239, 12.423], [10.351, 0.119, 10.244], [7.244, 10.468, 6.319], [8.555, 5.945, 5.55], [9.135, 7.288, 6.269], [2.7, 2.323, 11.792], [5.416, 2.4, 9.018], [8.223, 7.359, 7.628], [0.26, 7.228, 6.447], [1.817, 6.752, 6.482], [8.934, 8.699, 5.468], [8.81, 7.944, 11.305], [1.072, 1.425, 23.244], [5.222, 5.167, 19.668], [3.666, 3.175, 22.159], [0.053, 8.428, 19.466], [8.915, 6.675, 22.136], [4.213, 3.133, 19.826], [2.55, 4.923, 21.863], [4.205, 5.268, 17.919], [7.795, 4.926, 21.851], [3.178, 2.058, 15.52], [5.037, 3.179, 23.632], [7.479, 10.169, 23.669], [6.331, 1.423, 23.255], [9.201, 10.142, 20.013], [3.667, 6.676, 22.156], [6.853, 8.249, 15.905], [8.913, 10.174, 22.135], [2.224, 3.172, 23.68], [0.266, 9.796, 15.019], [7.398, 3.328, 16.229], [6.438, 6.77, 19.662], [6.332, 4.924, 23.252], [10.281, 3.174, 23.611], [1.076, 4.922, 23.246], [8.533, 8.365, 14.924], [1.4, 8.552, 17.664], [1.584, 4.948, 17.941], [5.076, 1.431, 21.674], [5.077, 8.425, 21.672], [7.48, 6.675, 23.667], [2.222, 6.675, 23.672], [3.852, 10.202, 19.992], [7.796, 8.424, 21.848], [10.324, 1.428, 21.654], [6.675, 4.378, 18.562], [9.215, 3.195, 19.993], [10.324, 8.429, 21.656], [3.944, 8.394, 18.005], [1.238, 10.294, 19.512], [6.333, 8.422, 23.251], [9.049, 5.051, 15.671], [7.48, 3.176, 23.669], [1.076, 8.426, 23.243], [3.886, 6.737, 20.029], [3.665, 10.178, 22.155], [5.036, 10.178, 23.627], [9.291, 4.926, 17.853], [2.221, 10.175, 23.676], [2.778, 10.111, 18.169], [9.265, 6.674, 19.971], [5.255, 1.226, 19.526], [5.36, 8.545, 14.678], [10.282, 6.676, 23.61], [5.036, 6.676, 23.632], [9.418, 1.33, 17.997], [5.328, 8.428, 19.514], [1.221, 6.774, 19.551], [2.638, 6.744, 17.961], [1.286, 3.086, 19.538], [0.137, 4.973, 19.442], [8.913, 3.176, 22.136], [0.1, 1.486, 19.597], [2.548, 1.427, 21.861], [10.324, 4.923, 21.658], [10.468, 6.414, 15.548], [2.551, 8.428, 21.862], [5.074, 4.929, 21.673], [6.888, 1.588, 18.373], [10.28, 10.18, 23.609], [7.795, 1.424, 21.857], [6.498, 10.124, 19.891], [7.98, 10.232, 18.375], [5.858, 4.6, 16.73], [6.095, 1.53, 16.366], [2.677, 6.658, 15.967], [3.472, 5.208, 11.599], [6.499, 5.64, 11.91], [4.684, 10.19, 13.697], [4.654, 2.954, 16.832], [2.851, 3.447, 18.164], [2.294, 1.492, 17.305], [1.554, 5.375, 14.667], [10.363, 3.845, 14.987], [3.497, 7.851, 14.74], [1.304, 4.241, 12.73], [4.651, 0.506, 17.734], [7.973, 6.542, 18.45], [2.919, 9.726, 14.573], [4.903, 1.286, 14.777], [7.523, 10.48, 16.043], [2.72, 3.889, 15.311], [8.252, 3.107, 18.163], [6.43, 10.21, 10.551], [7.123, 6.303, 16.523], [9.242, 8.528, 17.892], [8.887, 10.183, 14.419], [0.314, 2.708, 13.501], [1.635, 1.443, 14.327], [10.402, 8.234, 16.214]]}, "structure_after_r2SCAN": {"cell_angstrom": [10.5, 10.5, 29.0], "elements": "O O O O O Si Si O O O O O O O Si O O Si O O O Si Si Si Si O O Si O O O Si O Si O O O O O O O Si O O O Si O Si O O Si Si O O Si O Si O O Si Si O O O Si O Si O O Si O Si Hf Hf Hf Hf Hf O O O O Hf O O Hf O Hf Hf Hf O O O O Hf O Hf O O O O O O O O O O O O O O O Hf Hf O Hf O Hf O O O Hf O Hf O O O O Hf O Hf O Hf Hf Hf O O O O O O O O O Hf Sc Sc O O O Mg O Sc O Sc O Mg O O Mg O O O O Sc Mg O O Sc Mg O Mg", "tags": "111011110011111000011110100010110000011011011000010000010010110001100001212121212122212122111222111222212211211212212212111122111111212212212211111111111111111111111111111", "positions_angstrom": [[2.722, 6.998, 13.166], [2.393, 7.727, 10.563], [1.925, 4.221, 10.022], [6.349, 4.383, 5.802], [6.828, 9.082, 9.092], [3.28, 6.865, 11.661], [2.483, 4.007, 11.508], [4.748, 7.584, 11.488], [3.03, 7.819, 6.154], [0.044, 4.913, 8.532], [2.658, 10.441, 10.198], [7.694, 1.098, 11.194], [7.237, 8.237, 11.492], [6.543, 3.036, 9.94], [1.713, 10.421, 14.011], [4.617, 9.996, 6.323], [5.6, 1.878, 5.808], [1.66, 4.864, 8.589], [2.139, 3.711, 7.556], [1.386, 10.124, 12.436], [8.176, 3.72, 11.988], [7.885, 2.625, 10.783], [2.493, 8.979, 9.484], [7.954, 4.515, 6.066], [6.188, 7.009, 11.051], [3.749, 8.804, 8.503], [10.024, 2.492, 7.488], [2.183, 3.877, 5.936], [9.151, 2.984, 9.823], [4.959, 3.397, 7.882], [9.925, 1.155, 12.857], [10.413, 10.506, 11.804], [3.728, 3.622, 5.506], [8.817, 10.15, 6.202], [9.662, 0.844, 5.471], [1.021, 2.878, 5.34], [1.15, 9.013, 8.501], [4.747, 0.328, 11.699], [6.402, 6.57, 9.507], [2.187, 6.271, 7.994], [9.512, 8.301, 9.867], [3.533, 1.108, 10.938], [5.723, 0.973, 8.281], [9.052, 6.418, 11.704], [9.462, 9.21, 12.275], [6.803, 7.678, 8.353], [1.872, 5.429, 5.527], [10.202, 9.527, 8.985], [5.679, 7.827, 7.184], [6.98, 8.805, 17.72], [5.149, 3.364, 6.254], [10.038, 2.383, 5.86], [9.385, 9.998, 7.704], [8.171, 4.303, 7.682], [5.798, 0.552, 6.699], [4.088, 2.089, 9.811], [9.48, 3.697, 8.43], [8.848, 3.365, 5.32], [8.161, 5.409, 13.967], [4.233, 8.568, 6.989], [8.026, 5.285, 12.394], [10.389, 0.154, 10.199], [7.244, 10.468, 6.319], [8.555, 5.945, 5.55], [9.135, 7.288, 6.269], [2.77, 2.36, 11.773], [5.409, 2.401, 9.008], [8.223, 7.359, 7.628], [0.26, 7.228, 6.447], [1.817, 6.752, 6.482], [8.934, 8.699, 5.468], [8.864, 7.99, 11.31], [1.441, 1.564, 23.054], [5.552, 5.293, 19.478], [4.035, 3.314, 21.969], [0.4, 8.568, 19.286], [9.283, 6.814, 21.946], [4.538, 3.264, 19.653], [2.919, 5.062, 21.673], [4.528, 5.387, 17.733], [8.164, 5.065, 21.661], [3.465, 2.171, 15.349], [5.406, 3.318, 23.442], [7.848, 10.308, 23.479], [6.7, 1.562, 23.065], [9.55, 10.286, 19.83], [4.036, 6.816, 21.966], [7.087, 8.343, 15.763], [9.281, 10.314, 21.945], [2.592, 3.311, 23.49], [0.483, 9.907, 14.947], [7.683, 3.431, 16.083], [6.767, 6.89, 19.496], [6.7, 5.064, 23.062], [10.65, 3.313, 23.421], [1.445, 5.061, 23.056], [8.77, 8.428, 14.814], [1.727, 8.661, 17.504], [1.893, 5.078, 17.768], [5.445, 1.57, 21.484], [5.446, 8.564, 21.482], [7.849, 6.814, 23.477], [2.591, 6.814, 23.483], [4.195, 10.328, 19.8], [8.165, 8.563, 21.658], [10.692, 1.567, 21.464], [6.979, 4.461, 18.398], [9.56, 3.322, 19.805], [10.693, 8.568, 21.466], [4.286, 8.515, 17.807], [1.584, 10.427, 19.331], [6.702, 8.561, 23.061], [9.312, 5.177, 15.552], [7.848, 3.315, 23.479], [1.444, 8.565, 23.053], [4.225, 6.875, 19.84], [4.034, 10.317, 21.965], [5.404, 10.317, 23.437], [9.584, 5.068, 17.699], [2.59, 10.314, 23.486], [3.113, 10.227, 17.98], [9.605, 6.812, 19.797], [5.585, 1.358, 19.333], [5.591, 8.629, 14.532], [10.651, 6.815, 23.42], [5.405, 6.815, 23.442], [9.739, 1.453, 17.812], [5.665, 8.558, 19.33], [1.553, 6.901, 19.39], [2.966, 6.871, 17.808], [1.624, 3.216, 19.36], [0.464, 5.102, 19.262], [9.282, 3.315, 21.946], [0.445, 1.615, 19.398], [2.917, 1.566, 21.671], [10.693, 5.062, 21.468], [10.723, 6.531, 15.375], [2.92, 8.568, 21.672], [5.443, 5.068, 21.483], [7.208, 1.714, 18.193], [10.649, 10.32, 23.419], [8.164, 1.563, 21.668], [6.833, 10.263, 19.717], [8.302, 10.361, 18.21], [6.156, 4.708, 16.55], [6.389, 1.656, 16.185], [2.965, 6.749, 15.831], [3.578, 5.25, 11.483], [6.528, 5.734, 11.967], [4.912, 10.272, 13.571], [4.948, 3.057, 16.66], [3.175, 3.576, 17.977], [2.617, 1.606, 17.151], [1.806, 5.477, 14.564], [10.595, 3.914, 14.95], [3.732, 7.926, 14.57], [1.448, 4.328, 12.696], [4.991, 0.615, 17.55], [8.298, 6.686, 18.296], [3.133, 9.794, 14.433], [5.172, 1.378, 14.609], [7.781, 10.576, 15.901], [3.02, 3.995, 15.153], [8.57, 3.223, 17.984], [6.463, 10.265, 10.497], [7.388, 6.42, 16.406], [9.567, 8.655, 17.739], [9.097, 10.262, 14.328], [0.515, 2.768, 13.467], [1.863, 1.519, 14.25], [10.691, 8.325, 16.077]]}, "run_times": ["melt and quench of 2 cells with the learned potential PET-MAD, 64 runs (171 atoms): 2,186 to 6,576 s each on 4 vCPUs (AMD EPYC, Intel Xeon).", "r²SCAN relaxation, 127 runs (171 atoms): 106 to 808 s each on 16 vCPUs (AMD EPYC, Intel Xeon).", "HSE06 single point, 4 runs (171 atoms): 643 to 748 s each on 16 vCPUs (AMD EPYC)."]}